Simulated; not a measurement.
{"material": "amorphous Zn₄₅In₃₉W₁₆ oxide", "nominal_atomic_percent": {"In": 15.51, "O": 60.24, "W": 6.36, "Zn": 17.89}, "how_its_cells_were_made": "The learned potential PET-MAD-S 1.6 cooled 6 melts of about 100 atoms (starting temperature 2900 to 3400 K) at 63 to 220 K/ps, with its pressure corrected to DFT's, to 45% of their starting temperature, and then to 300 K in a few ps. VASP, in r²SCAN+rVV10 without spin, then relaxed each glass's atoms and volume at 0 K. Springs kept the hot anions from pairing. So fast a quench leaves more disorder than a real glass has, and the composition may really crystallise or unmix.", "cell": "Number 2 of 6. One cell's values scatter about the glass's.", "atoms_in_the_cell": {"In": 16, "O": 63, "W": 7, "Zn": 18}, "structure": {"method": "A learned potential's quench, last relaxed in r²SCAN+rVV10 by our DFT code.", "cubic_cell_side_angstrom": 11.101, "positions_angstrom": {"In": [[3.04, 2.84, 10.96], [7.72, 9.85, 8.95], [8.06, 8.21, 5.98], [2.33, 7.76, 9.38], [10.46, 8.11, 9.61], [0.37, 5.78, 1.01], [4.72, 4.46, 8.82], [1.33, 9.32, 6.19], [9.66, 10.44, 0.74], [5.52, 9.26, 0.63], [10.73, 3.3, 7.32], [8.14, 5.89, 8.47], [5.18, 6.61, 6.32], [4.1, 6.18, 0.6], [10.79, 8.23, 3.6], [2.51, 1.45, 7.37]], "O": [[4.13, 7.16, 4.6], [3.08, 3.02, 8.82], [1.27, 3.83, 11.06], [0.35, 10.0, 4.51], [3.63, 11.0, 8.41], [1.15, 8.97, 10.63], [9.05, 2.57, 10.23], [7.05, 2.17, 6.78], [2.65, 10.88, 1.24], [3.29, 5.94, 9.69], [7.28, 0.84, 9.36], [2.37, 8.6, 2.84], [9.29, 6.97, 7.14], [6.55, 3.42, 9.18], [6.1, 6.01, 8.26], [8.87, 4.03, 8.01], [0.9, 5.01, 7.54], [5.87, 0.06, 1.45], [2.84, 2.21, 2.19], [2.33, 6.07, 1.67], [10.96, 1.12, 0.6], [8.28, 7.82, 9.48], [3.5, 9.63, 6.0], [8.77, 0.11, 2.42], [2.23, 4.56, 4.4], [6.15, 8.52, 7.08], [3.94, 8.12, 8.14], [0.38, 2.39, 9.19], [5.03, 5.52, 2.45], [8.66, 10.08, 7.06], [0.74, 7.35, 5.28], [9.52, 1.39, 5.11], [6.93, 6.66, 5.16], [9.81, 7.46, 0.56], [5.75, 8.71, 2.76], [10.76, 6.3, 2.9], [6.87, 0.44, 4.31], [8.06, 5.56, 10.63], [7.72, 6.55, 2.09], [4.33, 1.34, 0.2], [4.63, 4.19, 0.01], [0.13, 9.46, 1.79], [9.73, 10.16, 9.75], [10.16, 4.09, 0.85], [4.12, 4.91, 6.87], [5.79, 11.0, 6.73], [0.33, 2.54, 3.3], [8.81, 9.02, 4.17], [5.73, 9.61, 9.53], [9.44, 1.59, 7.77], [3.55, 1.77, 5.53], [8.59, 3.19, 3.12], [6.99, 2.66, 1.07], [3.51, 8.41, 0.36], [0.78, 8.2, 7.97], [1.23, 2.67, 6.21], [4.04, 10.91, 3.49], [0.53, 6.37, 10.06], [5.98, 7.24, 0.01], [10.23, 4.3, 5.27], [1.04, 11.03, 7.35], [7.78, 9.12, 0.65], [5.3, 2.22, 2.99]], "W": [[1.96, 9.28, 1.25], [10.76, 2.65, 10.83], [9.95, 2.88, 4.19], [7.8, 2.39, 8.36], [8.01, 7.19, 0.5], [4.61, 9.84, 7.45], [4.22, 1.01, 2.16]], "Zn": [[5.6, 3.85, 1.75], [5.18, 1.03, 5.05], [6.16, 6.83, 3.41], [7.39, 1.57, 2.72], [2.23, 2.56, 4.25], [4.08, 8.95, 3.92], [7.24, 9.9, 3.14], [1.63, 4.86, 9.31], [10.4, 11.05, 8.03], [9.84, 10.84, 4.05], [5.65, 7.64, 9.17], [2.42, 4.36, 6.35], [7.77, 0.4, 6.04], [3.27, 5.86, 3.43], [0.61, 5.54, 4.35], [8.24, 3.93, 0.53], [0.05, 6.63, 6.95], [6.25, 1.34, 10.92]]}}, "density": {"method": "The volume that VASP's r²SCAN+rVV10 gave after the learned potential's quench.", "known_error": "It was 4% from the measured density (root mean square) in 45 oxide glasses and dense films.", "g_per_cm3": 6.44}, "thermal_conductivity": {"method": "Calculated by the harmonic theory of Allen and Feldman, in r²SCAN+rVV10 without spin, by our plane-wave PAW DFT code. That relaxed the cell's atoms again at its volume, to 0.003 eV/Å, and found its force constants by perturbation theory, at 500 eV and Γ. They were interpolated to 4×4×4 wavevectors, with the long-ranged forces of the Born charges. A mode's diffusivity sums its couplings to the others by the heat flux, and we gave that sum's delta function a Gaussian's standard deviation of 0.93 meV, which is four spacings of the lower half of the modes. The modes have Bose–Einstein statistics, and the structure is frozen at every temperature. Anharmonicity, the long free paths of sound waves, any electrons' heat and a film's interfaces are left out.", "known_error": "It usually reads low, and it failed its check on films. For about 55 bulk oxide glasses at room temperature, it gave a median 0.8 of the measured value, and 0.65 to 1.1 for eight in ten. About a quarter of those were measured as diffusivities, which we multiplied by our own heat capacities. For 19 oxide and nitride films the median was 0.8 too, but that range was 0.5 to 1.6, and it predicted the changes between one laboratory's films no better than assuming none. In–Zn and In–Ga–Zn oxides read 0.45 to 0.75, and no oxide of Hf or Zr could be checked. Other temperatures are nearly unchecked, and the cold values can be much lower still, as Si₃N₄'s was at 100 K.", "at_300_k_w_per_m_k": 0.656, "along_x_y_and_z_at_300_k_w_per_m_k": [0.686, 0.652, 0.631], "by_temperature_w_per_m_k": {"100 K": 0.382, "150 K": 0.492, "200 K": 0.568, "250 K": 0.62, "300 K": 0.656, "400 K": 0.701, "500 K": 0.725, "600 K": 0.739}}, "dielectric_response": {"method": "Perturbation theory in r²SCAN+rVV10 by our DFT code, on a shifted 2×2×2 mesh, with the ions' part from the harmonic modes at Γ. One soft mode can dominate that part in a cell.", "known_error": "These weren't themselves checked against measurements. In 356 oxide cells both constants were a median 2% above those of a method in VASP, whose static constant erred by about 25% against measured oxides. That one was 1.6 to 1.8 times too high for five of nine films with much La or Zr, and only 0.4 to 0.6 of the four highest measured constants, those of Nb₂O₅, SrTa₂O₆, LaLuO₃ and a bismuth borate.", "electronic_dielectric_constant": 4.21, "static_dielectric_constant": 13.7, "mean_born_charges_e": {"In": 3.29, "O": -2.06, "W": 5.37, "Zn": 2.2}}, "notes_on_the_results": {"remarks": ["2 of the 6 melts showed Bragg peaks at first, and ended amorphous only when cooled again, faster."]}, "run_times": ["r²SCAN+rVV10 relaxation, perturbation theory with a field and Allen–Feldman sums in our DFT code (104 atoms): 716 s on 16 vCPUs (AMD EPYC)."]}